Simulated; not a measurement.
{"series": "Scattering at Cu(100), with an ordered layer", "what_changes": "the layer", "about": "These values are gathered from the members' own records, and the series may have further members that aren't given here. A pair of members is compared in the methods that have both. The methods disagree on it if two put it in opposite orders, each by more than any stated margin, and it's otherwise too close to tell if one is within that margin. Signs are counted likewise. A percentage is null where the mean size is within the margin. Agreement between methods doesn't show that they're right.", "quantities": [{"quantity": "drift_lost", "methods_and_checks": [{"for": ["flat and bare"], "about": "Plane-wave PAW DFT in the DFT code gave the probabilities with which the face reflects each Bloch state at the Fermi level of a half-infinite crystal into each other one. Boltzmann's equation then gave what that costs a current along the face, with the crystal's own band velocities and one mean free path for all states. Nothing is fitted. Each face is flat, and was relaxed in r²SCAN in its smallest repeat. All methods share those structures. Faces and their endings were chosen by their geometry, and not by their energies. drift_lost is 0 for a face that keeps every electron's velocity along it, and 1 for a diffuse one, and it passes 1 where electrons are turned back. One minus it is the specularity that gives a thick film the same resistivity under Fuchs' boundary condition on this crystal's own Fermi surface. That isn't the one that the free-electron formula would fit, nor the share that keeps its wavevector. The added resistivity times the thickness is for one such face on a film that is much thicker than the mean free path, and doesn't depend on that path. Both are means over the current's directions in the face, unless one is named. A point defect's cross-section is the rise in drift_lost over the flat bare face's, times the area for each defect. The atoms are frozen. Left out are roughness on scales beyond the cell, any conduction by surface states or by a covering layer itself, collisions while an electron lingers at the face, and a thin film's own quantised bands. This method missed its lab check. The main method differed from 14 measured rises in resistivity of thin single-crystal films, of 6 elemental metals, by a factor of 1.8 on average (all too low), with a guessed roughness or cover and the other face diffuse. In the one magnet it was over fourfold too low. It differed from 12 measured effects of covering or roughening a face by a factor of 2.0 on average, and on differences between one metal's covers did hardly better than predicting none. Nearly all of those measurements are from one laboratory. No compound has a firm check. Earlier calculations of scattering at faces missed too. For adsorbates in eight small cells, a cutoff of 570 eV, a thicker slab and a denser self-consistent mesh each moved drift_lost by at most 1.5%, four times the summed k-points by at most 3% (but one bare face's by 7%), and a deeper and finer relaxation by at most 6%. Cells 1.5 times as wide moved it by at most 3% for four rough faces and by +13% for an oxidised one, and raised four lone adsorbates' cross-sections by 0 to 23%. A smearing of 0.2 eV can itself change a face's reflections. Quantum wave packets, in tight-binding models fitted to DFT, were run on wide unrelaxed films 4 to 10 nm thick, with a lifetime of 15 fs. Their rise over the bulk's resistivity was the following multiple of this model's for the same finite film: 1.07 to 1.4 for rough Cu(111) and Cu(100), 1.4 to 1.6 for rough Rh(111), 1.6 to 2.4 for rough Mo(100), 0.8 to 0.9 for flat Cu(111), 1.2 to 1.3 for flat Rh(111), and 1.6 to 1.9 for flat Mo(100). On flat Cu(100) they gave a rise of 2 to 4%, where this model gives under 0.5%."}, {"for": ["an ordered layer of Co, with one on each of the face's smallest repeats", "an ordered layer of H, with one on each of the face's smallest repeats", "an ordered layer of Ni, with one on each of the face's smallest repeats", "an ordered layer of O, with one on each of the face's smallest repeats", "an ordered layer of O, with one on every second one of the face's smallest repeats"], "about": "Plane-wave PAW DFT in the DFT code gave the probabilities with which the face reflects each Bloch state at the Fermi level of a half-infinite crystal into each other one. Boltzmann's equation then gave what that costs a current along the face, with the crystal's own band velocities and one mean free path for all states. Nothing is fitted. Structures were relaxed in r²SCAN (with rVV10 under a sheet), in cells about 1 nm wide, but for steps and ordered layers. A learned potential first relaxed any defects and roughness, and annealed or melted any cover that was laid at random, which may have ordered. All methods share those structures. Faces and their endings were chosen by their geometry, and not by their energies. drift_lost is 0 for a face that keeps every electron's velocity along it, and 1 for a diffuse one, and it passes 1 where electrons are turned back. One minus it is the specularity that gives a thick film the same resistivity under Fuchs' boundary condition on this crystal's own Fermi surface. That isn't the one that the free-electron formula would fit, nor the share that keeps its wavevector. The added resistivity times the thickness is for one such face on a film that is much thicker than the mean free path, and doesn't depend on that path. Both are means over the current's directions in the face, unless one is named. A point defect's cross-section is the rise in drift_lost over the flat bare face's, times the area for each defect. The atoms are frozen. Left out are roughness on scales beyond the cell, any conduction by surface states or by a covering layer itself, collisions while an electron lingers at the face, and a thin film's own quantised bands. This method missed its lab check. The main method differed from 14 measured rises in resistivity of thin single-crystal films, of 6 elemental metals, by a factor of 1.8 on average (all too low), with a guessed roughness or cover and the other face diffuse. In the one magnet it was over fourfold too low. It differed from 12 measured effects of covering or roughening a face by a factor of 2.0 on average, and on differences between one metal's covers did hardly better than predicting none. Nearly all of those measurements are from one laboratory. No compound has a firm check. Earlier calculations of scattering at faces missed too. For adsorbates in eight small cells, a cutoff of 570 eV, a thicker slab and a denser self-consistent mesh each moved drift_lost by at most 1.5%, four times the summed k-points by at most 3% (but one bare face's by 7%), and a deeper and finer relaxation by at most 6%. Cells 1.5 times as wide moved it by at most 3% for four rough faces and by +13% for an oxidised one, and raised four lone adsorbates' cross-sections by 0 to 23%. A smearing of 0.2 eV can itself change a face's reflections. Quantum wave packets, in tight-binding models fitted to DFT, were run on wide unrelaxed films 4 to 10 nm thick, with a lifetime of 15 fs. Their rise over the bulk's resistivity was the following multiple of this model's for the same finite film: 1.07 to 1.4 for rough Cu(111) and Cu(100), 1.4 to 1.6 for rough Rh(111), 1.6 to 2.4 for rough Mo(100), 0.8 to 0.9 for flat Cu(111), 1.2 to 1.3 for flat Rh(111), and 1.6 to 1.9 for flat Mo(100). On flat Cu(100) they gave a rise of 2 to 4%, where this model gives under 0.5%."}], "members": [{"member": "flat and bare", "r²SCAN": 0.005, "PBEsol": 0.005, "LAK": 0.005}, {"member": "an ordered layer of Co, with one on each of the face's smallest repeats"}, {"member": "an ordered layer of H, with one on each of the face's smallest repeats", "note": "It has one in each 6.4 Å². The layer's amount and order were imposed, and its stability wasn't tested. The layer was given the face's own period, so it can change no wavevector along it, as one with a moiré or with disorder could.", "r²SCAN": 0.027, "PBEsol": 0.023, "LAK": 0.022}, {"member": "an ordered layer of Ni, with one on each of the face's smallest repeats"}, {"member": "an ordered layer of O, with one on each of the face's smallest repeats", "note": "It has one in each 6.4 Å². The layer's amount and order were imposed, and its stability wasn't tested. The layer was given the face's own period, so it can change no wavevector along it, as one with a moiré or with disorder could.", "r²SCAN": 0.003, "PBEsol": 0.003, "LAK": 0.003}, {"member": "an ordered layer of O, with one on every second one of the face's smallest repeats", "note": "It has one in each 12.8 Å². The layer's amount and order were imposed, and its stability wasn't tested.", "r²SCAN": 0.099, "PBEsol": 0.099, "LAK": 0.097}]}]}